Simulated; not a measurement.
{"formula": "Mg3Zn", "space_group": "Cmcm", "property": "relaxed structure and formation energy", "method": {"name": "r²SCAN", "program": "dft", "known_error": "On alloys and other crystals with few anions or none in our tests, it missed measured formation enthalpies by 0.05 eV per atom and volumes by 1.5% on average. Its competing phases and elements may have used any of our builds. Put on one zero, their energies agreed within 0.13 meV per atom in nine of ten, but about one magnetic run in fifty ended in another state."}, "notes": ["The hull is built from a list of measured and predicted phases of these elements, in the same method. Most of those were relaxed by a learned potential and then loosely by DFT, which in a few left the potential's cell as it was.", "The states at the Fermi level are averaged over about 0.1 eV.", "A label such as Mg1 counts that element's sites, in the structure's order.", "The formation energy is relative to hcp Mg and hcp Zn."], "caution": "Some of these results are doubtful; see the notes after them.", "values": {"formation_energy_eV_per_atom": -0.052, "energy_above_hull_meV_per_atom": 10, "cohesive_energy_eV_per_atom": 1.7, "band_gap_eV": 0.0, "states_at_fermi_level_per_eV_per_atom": 0.34, "unenhanced_sommerfeld_coefficient_mJ_per_K2_per_mol_of_atoms": 0.8, "density_g_per_cm3": 2.88, "volume_Å3_per_atom": 19.96, "magnetic_order": "none", "dimensions_of_bonding": 3, "is_polar": false, "nearest_neighbours_Å": {"Mg–Zn": 2.8}, "neighbours": {"Mg1": "3 Zn (2 at 2.86 and 1 at 3.11 Å) and 10 Mg (4 at 3.17 and 6 at 3.22 Å)", "Mg2": "3 Zn (2 at 2.80 and 1 at 2.89 Å) and 9 Mg (3 at 3.04, 2 at 3.17 and 4 at 3.22 Å) [anticuboctahedron]", "Zn": "9 Mg at 2.80 to 3.11 Å and 2 Zn at 3.22 Å"}, "lowest_mixture_of_other_formulas": [{"formula": "Mg", "share_of_atoms": 0.625}, {"formula": "MgZn2", "space_group": "P6_3/mmc", "share_of_atoms": 0.375, "formation_energy_eV_per_atom": -0.165, "structure_is_from": "the Materials Project"}], "energy_above_that_mixture_meV_per_atom": 10}, "measured": ["Measured on Mg75Zn25 (amorphous): density 2.65 g/cm³ (metallic glass)."], "structure": {"cell": {"a": 3.22, "b": 10.95, "c": 9.059}, "sites": [["Mg", "4c", 0, 0.0396, 0.25], ["Mg", "8f", 0, 0.3643, 0.0348], ["Zn", "4c", 0, 0.7552, 0.25]], "relaxed_in": "r²SCAN", "before_relaxation": {"source": "a calculated one from the Alexandria database", "space_group": "Cmcm", "cell": {"a": 4.235, "b": 9.623, "c": 8.375}, "sites": [["Mg", "4c", 0, 0.0549, 0.25], ["Mg", "8f", 0, 0.3526, 0.0628], ["Zn", "4c", 0, 0.7521, 0.25]]}}, "notes_on_the_results": {"notes": ["DFT reaches this structure both by itself and after a learned potential has taken the relaxation's first steps. No distortion of lower symmetry was looked for, except any that an order of spins or orbitals brings, so the crystal may be unstable against one.", "The crystal's relaxation moved far from the starting structure.", "Learned potentials relaxed some other structures of this formula and put them higher, and DFT didn't calculate them, so one may still be lower. The nearest are in space groups P6_3/mmc, R32 and Pm-3m, and are estimated to lie about 20, 30 and 40 meV per atom higher.", "The relaxed crystal is itself among the listed phases, one built by analogy with a form of Ca₃Zn.", "No moments survive from a start with parallel spins."]}, "run_times": {"relaxation_and_ground_state": ["The learned potential PET-MAD, first guess at the structure, which DFT may not use (8 atoms): 15 s on 4 vCPUs (AMD EPYC).", "r²SCAN single point, 5 runs (8 atoms): from 7 s (192 k-points, light settings) to 17 s (600 k-points) on 4 vCPUs (AMD EPYC), summing to 61 s.", "r²SCAN relaxation, 4 runs (8 atoms): from 8 s (288 k-points, 5 steps) to 16 s (240 k-points, 13 steps) on 16 vCPUs (AMD EPYC), summing to 43 s.", "r²SCAN relaxation (8 atoms, 120 k-points, 4 steps): 16 s on 4 vCPUs (AMD EPYC).", "r²SCAN single point with band energies (8 atoms, 288 k-points, bands at 238 k-points): 12 s on 16 vCPUs (AMD EPYC).", "Together these used 21 vCPU-minutes."]}}